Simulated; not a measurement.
{"film": "ZrAl3", "face": "D0₂₃-ZrAl₃(110)", "precursor": "ZrCl4", "co_reactants": ["Al(N(CH3)2)3", "H2"], "about": "A calculated cycle of thermal atomic layer deposition (ALD), in growth on one face of the film itself, so it says nothing of nucleation on another material. Its values are calculated, and use a measurement only where they say so. The precursor and the process may never have been tried, and volatility wasn't calculated. * marks an adsorbed species, (g) a gas and (s) a solid. Formulas show which atoms are joined, and no multiple bonds.", "caveat": "In rev-vdW-DF2's tests of this slab with Cl, CO and an adatom, a finer k-mesh than the energies' moved an energy of adsorption by up to 0.03 eV (1.9%), a wider cell (where the site was the same) by 0.01 eV (0.7%), and more held layers by 0.05 eV (3.6%), where the percentages are of those energies' mean size. The film is taken to be this form of the crystal, though it may grow in another, or be amorphous.", "series": ["Thermal ALD on D0₂₃-ZrAl₃(110) with Al(N(CH3)2)3 and then H2, in which the metal's precursor changes", "Thermal ALD on D0₂₃-ZrAl₃(110) from ZrCl4, in which the co-reactant changes", "Thermal ALD from ZrCl4 and Al(N(CH3)2)3 and then H2, in which the film or its face changes"], "conditions": "ZrCl4 at 10 Pa for 2 s, then Al(N(CH3)2)3 at 100 Pa for 10 s, then H2 at 100 Pa for 10 s, each followed by 5 s in vacuum. Single Al(N(CH3)2)3 units are in equilibrium with larger molecules, which are taken to land as such units with no barrier.", "method": {"slab": "The slab was cut from the crystal at rev-vdW-DF2's lattice (a = 4.007, c = 17.296 Å), and is 8.6 Å thick, with its lowest 57% of atoms held and Al outermost. In rev-vdW-DF2 it had the lowest surface energy of 26 endings of 5 low-index faces that aren't polar, each in its smallest cell, at chemical potentials midway between those of the film's equilibria with its two neighbouring solids.", "dft": "Plane-wave PAW DFT in our DFT code. Each adsorbed fragment and each step was calculated alone on a slab about 11 to 14 Å wide. Learned potentials proposed poses and paths, and rev-vdW-DF2 gave the structures and the adsorbates' harmonic vibrations. r²SCAN+rVV10, optB88-vdW and RPBE are single points on those. optB88-vdW is close kin to rev-vdW-DF2, so their agreement shows little. RPBE has no dispersion, and can leave a molecule unbound on those structures, which acts as a false barrier to its landing, so its kinetics means little for bulky precursors.", "network": "The steps were listed by rule: the loss of each ligand, the scissions of small fragments, chosen transfers of H and of ligands, and the ways to volatile products. A step outside that list may be faster. A metal complex or silane that any of our cycles doses is taken only in the pose in which it lands, even where a step makes it on the face. Some have a form that is lower by 0.2 to about 2 eV, so such a step can be far too slow. A larger ligand breaks down only by the one or two routes that a rough search with the learned potential PET-MAD found easiest, and takes H in one order. That choice matters: for one Ru precursor, adding other cycles' carbon fragments cut the growth 7 to 600 times, and the precursor's own deposition thousands of times. The co-reactant by itself runs on all this cycle's steps, which depend on the precursor's ligands, so its own deposit, and whether growth counts as self-limited, can differ greatly between cycles on one face.", "rates": "Harmonic transition-state theory, on the adsorbates' own modes less a saddle's lowest, with those under 50 cm⁻¹ raised to that, and ideal gases with their full entropy. There's no tunnelling, and equivalent paths count once. Diffusion and a molecule's landing in its adsorbed state are assumed to have no barrier. An atom joins or leaves a solid, with no barrier, as a bare adatom. On a flat face a lone one usually lies well above the solid, so the last ligand may leave more easily at a real step or island. A metal atom can also do so with one of the face's O, as at a kink, and in a further run with one halogen. Either can give etching, which may or may not be real. Where DFT's layers of a compound film's own elements, or of Al or Zn, gather into islands, atoms also pass straight between those and the solids, which can speed etching as well as growth, though a step's values are a lone adatom's. Other atoms first have to leave theirs.", "simulation": "Our own mean-field rate equations, with 15 sites a nm² and nothing fitted to measurements, ran from the clean face for up to 100 cycles. Residues can go on building up for thousands, so even a growth that isn't marked as still changing may later fall, or stop. By-products never return, one with a metal, Si or B but no C or H leaves no faster than its vapour pressure in that functional allows (where it isn't also a reactant, and the calculated solids and 100 Pa of O2 can make it up; RPBE's is often many powers of ten above the others', and can give false etching), and the face keeps its structure. In a cycle, residues stay on top and block the face, and a solid that their chemical potentials favour is only noted. The precursor was also run by itself, on the steps that all its cycles on this face share, and once more with its metal's carbides, nitrides, oxides and phosphides free to grow and one atomic layer of the film within reach. Any carbon of its own can also become graphite, with no barrier, in a third such run, and in no other. In those three its own O, and its N except on a nitride, are crowded as its other fragments are. No other solid has a surface of its own, so the model can miss the growth of an oxide that ends a real window. The cycles ended sooner only where they repeated exactly, or were very slow to integrate. Any others are marked as still changing if their deposit varied by over 5% plus 0.005 atoms a nm² in the last 30, unless they swing. A swing's mean can depend on the time steps. The metal and each calculated compound of the film's two elements can grow, with no barrier to nucleation or to mixing, though a bare metal atom reaches a compound only through its pure solid, and one atomic layer of the earlier film can react in each cycle, or in the whole of a reactant's run by itself. Many windows rest on that depth. Bare foreign adatoms that are under 1e-20 a site name no solid, unless the face also holds islands of them, or bare carbon chains.", "crowding": "A fragment's binding weakens as in DFT's layers of it, or of one with the same two or more atoms other than H, and steeply beyond the densest, which a small cell can make too sharp for a large ligand. Any other, and NH3, is raised by the layer's spreading pressure times its van der Waals footprint, and if it's volatile by at most its binding. Any attraction in DFT's layers is left out, unless single atoms gather into islands. A gas with a calculated vapour pressure counts as volatile above 1e-4 Pa, a sharp switch that can itself start or stop the growth. Only this cycle's own layers lend their curves, so another cycle on this face may crowd the same fragment differently. A molecule that may lie on top of the layer takes almost no room, so one that evaporates slowly can pile up past a layer. A metal complex's saddle is raised as its reactants are, and any other by the mean of its two sides. There are no hydrogen bonds between unlike species, so NH3 and H2O are hindered too much. In 5678 of our rev-vdW-DF2 calculations of a fragment or a saddle in a layer of another, made after this rule was chosen, the mean rise was 0.52 eV, and 0.80 eV by this rule, whose mean error was 0.50 eV (77% of the rises' mean size). 40% of those layers were of O, CO, Cl or F, and 75% on pure metals. A full layer can jam, since a step's products need their whole size in it, which can give a false lack of growth. Growth can be very sensitive to those sizes: making one residue 7% smaller cut one cycle's a hundredfold, and giving fragments that differ only in H their own sizes, in place of one, moved some onsets by over 200 K, in several functionals alike. The model also assumes that H crowds only H, that bare metal atoms crowd only each other, that a co-reactant's own O, N, halogen, Si, B, Al or Zn species crowd only each other (but for O beside a halide or oxide precursor), and that all the rest crowd each other. In DFT's layers those groups do crowd each other. The assumption stands in for a real layer's defects and for reactions on top of it, so the groups' amounts can add up to more than a real face holds. One further run has a single group. Where a layer was calculated in two cells, and its lone fragment binds more strongly in the wider one than in the narrower, that gain is left out, as is any smaller repulsion."}, "checks_against_measurements": ["This model missed our pass mark against published processes (70% of each outcome right, and temperatures within 50 K, better than guessing their median and 75% in order). So did an earlier version, whose cases guided its changes. It ran at its own doses, on flat faces, and is fitted to no case, but wasn't built blind to any. Growth counted, self-limited or not, at any temperature that the paper tried, unless one foreign solid stayed favoured. The figures are rev-vdW-DF2's. Its new cases are too few for a pass. Of 6 processes that grew the metal, it grew it in 3, but all of those are just old cases with one more dose. In 6 that grew an oxide or a nitride, it grew no metal, but nothing else either. For 7 precursors, its temperatures of decomposition were a mean 219 K from the published ones (42% of the absolute temperature; +162 K with its sign), or 120 K (23%; +40 K) if their carbon can become graphite, against 85 K for guessing their median. Many of the published ones are only upper bounds, and one is disputed. On the old cases, which are no test of the changes, it grew the metal in 19 of the 24 that did (RPBE in 4, and rev-vdW-DF2 in 2 if every adsorbate crowds every other), and wrongly in 3 of the 11 that didn't. It was off by 78 K (16%; +58 K) in 18 lowest reported temperatures of growth, against 47 K for guessing, and by 267 K (50%; +255 K) in 8 of decomposition, or 126 K (24%; +37 K) with graphite, against 86 K. Temperatures outside 50 to 650 °C count as those ends, and without graphite 9 of the 15 precursors didn't decompose below 650 °C. Most of the processes that grew the metal burn the ligands of Ru, Rh or Ir, and none confirms the model's growth from a chloride, or of a silicide or an aluminide.", "The model also missed our pass mark on published processes for Co, Cu, Ni, Pt, W and four nitrides, with no silicide or aluminide among them. They were listed beforehand, but the model was then changed after runs on closely related cycles, and a few weren't calculated. In rev-vdW-DF2 it grew the metal in 13 of 15 that did (7 if every adsorbate crowds every other, and 4 in RPBE), though two of those were only a Cu precursor's own decomposition. The count stayed at 13 until more of nitrogen's steps were added, which made it 14, but that came after these results had been seen, so the gain is no test. It grew the metal in just 2 of 12 more that had been set aside as poorer tests. It grew a conducting nitride in 2 of 10 that did, and only from 450 °C. Of 28 that gave an oxide, another nitride or nothing, it wrongly grew the conductor in 11 (4 with that crowding), and nothing in 14. With O₂ or O₃ as the only co-reactant, all 12 processes of Co, Cu, Ni and W really gave oxides, but it gave the metal in 7. It was off by a mean 122 K (23% of the absolute temperature; +89 K with its sign) in 11 lowest reported temperatures of growth, most of all on the nitrides, against 79 K for guessing their median. In 11 temperatures of decomposition, many only bounds and none on Cu or Ni, it was off by 264 K (51%; +264 K), or 135 K (26%; +84 K) with graphite, against 66 K. Those figures count as 650 °C the 2 that didn't grow below that, and the 7 that didn't decompose (1 with graphite).", "Against the tabulated enthalpies of 26 whole reactions of 12 precursors (halides, carbonyls and RuO₄), for each molecule of precursor, the mean absolute error was 1.57 eV (47% of the mean size) in rev-vdW-DF2, 1.59 (47%) in r²SCAN+rVV10, 1.94 (57%) in optB88-vdW and 1.76 (52%) in RPBE. Every one was too far uphill in every method, so the methods' spread doesn't show this error. VASP repeated three of them in all but RPBE, and was a further 0.05 to 0.36 eV uphill (2% to 13% of the error). In rev-vdW-DF2, 93 differences between them of over 0.3 eV (5.1 on average) were 15% off, and 95% had the right sign. So rev-vdW-DF2 missed our pass mark (0.5 eV and 15%). For 3 that burn two precursors' ligands, the mean absolute error was 5.53 eV (8.9% of the mean size) in rev-vdW-DF2, 4.46 (7.1%) in r²SCAN+rVV10, 5.67 (9.1%) in optB88-vdW and 4.88 (7.8%) in RPBE. So rev-vdW-DF2 missed our pass mark (the same).", "Against 15 barriers of small molecules on Ru, Rh, Ir and NiAl, derived from measurements (three are those of functionals that match molecular beams, one of them RPBE), the mean absolute error was 0.41 eV (46% of the mean size) in rev-vdW-DF2, 0.50 (55%) in r²SCAN+rVV10, 0.35 (39%) in optB88-vdW and 0.16 (18%) in RPBE. On average rev-vdW-DF2 put the 7 from the gas 0.56 eV (77%) too low, the 5 splittings on the surface 0.29 eV (31%) too low and the 3 recombinations 0.28 eV (22%) too high. In rev-vdW-DF2, 29 differences between them of over 0.2 eV (0.87 on average) were 58% off, and 86% had the right sign. So rev-vdW-DF2 missed our pass mark (0.2 eV and 25%, with differences under 50% off and 85% right in sign). RPBE met it. Trends between faces are barely tested. No measured case had a halogen, a precursor or a large ligand, or was on Mo or a silicide.", "Against 9 binding energies of H, O and small molecules on Ru, Rh and Ir, derived from measurements, the mean absolute error was 0.33 eV (29% of the mean size) in rev-vdW-DF2, 0.49 (43%) in r²SCAN+rVV10, 0.33 (29%) in optB88-vdW and 0.29 (25%) in RPBE. In rev-vdW-DF2, all of them were too strong. RPBE's error is mostly that of NH₃ and two alkanes, which it binds too weakly or not at all. In rev-vdW-DF2, 7 differences between them of over 0.2 eV (0.61 on average) were 25% off, and 100% had the right sign. So rev-vdW-DF2 missed our pass mark (0.2 eV and 25%, with differences under 50% off and 85% right in sign). Trends between faces are barely tested. No measured case had a halogen, a precursor or a large ligand, or was on Mo or a compound."], "this_network": {"fragments": 67, "steps": {"with a saddle": 108, "with no saddle on their lowest proposed path": 1, "with an estimated top": 1, "dropped, since a fragment of theirs falls apart by itself": 1}, "layers": 16}, "how_steps_are_given": "Each functional's list is the reaction energy and the barrier (electronic, in eV), and log10 of the rate constant per second at 200, 300 and 400 °C. All are for the bare face, and count from reactants that lie apart, so crowding changes them. A rate is the constant times each reactant's coverage, and a landing's is for one site at its dose's pressure. The bonds and the prefactor are rev-vdW-DF2's, and the prefactor goes with the electronic barrier at 300 °C. The lists of fastest steps rank only scissions, chosen transfers and desorption, and not additions or most other reverse steps, which may be faster.", "cycle": {"simulation": "rev-vdW-DF2's at 300 °C", "outcome": "growth, with solid AlN favoured; the deposit rises steeply with a longer dose of Al(N(CH3)2)3, to several layers", "its last cycle's balance for each Zr atom, to two figures, without traces but with side reactions, which an endless supply of gas can make huge": "2.6 [Al(N(CH3)2)3]2(g) + 89 Al(N(CH3)2)3(g) + ZrCl4(g) → ZrAl3(s) + 0.32 Al(s) + 0.19 Al(N(CH3)2)2Cl(g) + 89 AlH(N(CH3)2)2(g) + 0.065 Al(N(CH3)2)Cl2(g) + AlCl3(g) + 0.58 AlCl(g) + 100 CH3NCH2(g) + 0.075 C2H4(g) + 0.43 C2H2(g) + HCN(g) + 9 H2(g)", "route": "One closed route along that cycle's net flows, for one unit of ZrAl3. Others run beside it, so its net reaction needn't be the balance. On balance this route takes up no H2.", "net": {"reaction": "13/3 Al(N(CH3)2)3(g) + ZrCl4(g) → ZrAl3(s) + 4/3 AlCl3(g) + 13 CH3NCH2(g) + 13/2 H2(g)", "electronic energy, and free energy at 200, 300 and 400 °C with each gas at 1 bar, in eV": {"rev-vdW-DF2": [18.36, 4.99, 2.69, 0.37], "r²SCAN+rVV10": [20.1, 6.74, 4.43, 2.12], "optB88-vdW": [19.0, 5.64, 3.33, 1.02], "RPBE": [14.9, 1.54, -0.77, -3.09]}, "agreement": "The functionals disagree on the sign at 300 °C, where they differ by up to 5.20 eV, or 185% of its mean size."}, "doses": [{"dose": "ZrCl4", "sum": "ZrCl4(g) + 13/3 Al* → ZrAl3(s) + 4/3 AlCl3(g)", "steps": [{"step": "ZrCl4(g) → ZrCl4*", "rev-vdW-DF2": [-2.44, 0.0, 3.7, 3.7, 3.6], "r²SCAN+rVV10": [-2.6, 0.0, 3.7, 3.7, 3.6], "optB88-vdW": [-2.44, 0.0, 3.7, 3.7, 3.6], "RPBE": [-1.11, 0.0, 3.7, 3.7, 3.6]}, {"step": "ZrCl4* → ZrCl3* + Cl*", "rev-vdW-DF2": [0.47, 0.97, 3.2, 5.0, 6.2], "r²SCAN+rVV10": [0.55, 1.13, 1.5, 3.6, 5.1], "optB88-vdW": [0.49, 0.95, 3.4, 5.1, 6.4], "RPBE": [0.35, 0.81, 4.9, 6.4, 7.5], "bonds_at_the_saddle": "Zr–Cl 5.70 Å", "log10_prefactor": 13.5}, {"step": "ZrCl3* → ZrCl2* + Cl*", "rev-vdW-DF2": [-0.16, 0.39, 8.4, 9.1, 9.6], "r²SCAN+rVV10": [-0.21, 0.43, 8.0, 8.8, 9.3], "optB88-vdW": [-0.16, 0.39, 8.4, 9.2, 9.7], "RPBE": [-0.35, 0.36, 8.7, 9.4, 9.8], "bonds_at_the_saddle": "Zr–Cl 3.37 Å", "log10_prefactor": 12.5}, {"step": "ZrCl2* → ZrCl* + Cl*", "rev-vdW-DF2": [0.1, 0.7, 5.1, 6.4, 7.3], "r²SCAN+rVV10": [0.11, 0.77, 4.4, 5.8, 6.8], "optB88-vdW": [0.1, 0.69, 5.2, 6.5, 7.4], "RPBE": [0.0, 0.65, 5.7, 6.9, 7.7], "bonds_at_the_saddle": "Zr–Cl 3.36 Å", "log10_prefactor": 12.6}, {"step": "ZrCl* → Zr* + Cl*", "rev-vdW-DF2": [0.76, 1.24, -0.8, 1.5, 3.1], "r²SCAN+rVV10": [0.78, 1.34, -1.9, 0.6, 2.3], "optB88-vdW": [0.79, 1.25, -0.9, 1.4, 3.0], "RPBE": [0.86, 1.34, -1.9, 0.6, 2.4], "bonds_at_the_saddle": "Zr–Cl 3.53 Å", "log10_prefactor": 12.4}, {"step": "Al* + Cl* → AlCl*", "times": "4/3", "rev-vdW-DF2": [0.34, 0.62, 6.2, 7.3, 8.1], "r²SCAN+rVV10": [0.29, 0.7, 5.2, 6.5, 7.5], "optB88-vdW": [0.33, 0.59, 6.4, 7.5, 8.3], "RPBE": [0.24, 0.61, 6.2, 7.4, 8.2], "bonds_at_the_saddle": "Al–Cl 2.81 Å", "log10_prefactor": 12.7}, {"step": "AlCl* + Cl* → AlCl2*", "times": "4/3", "rev-vdW-DF2": [-0.1, 0.17, 10.8, 11.2, 11.4], "r²SCAN+rVV10": [-0.02, 0.27, 9.8, 10.3, 10.6], "optB88-vdW": [-0.12, 0.15, 11.0, 11.3, 11.5], "RPBE": [-0.02, 0.21, 10.3, 10.8, 11.0], "bonds_at_the_saddle": "Al–Cl 3.08 Å", "log10_prefactor": 12.6}, {"step": "AlCl2* + Cl* → AlCl3*", "times": "4/3", "rev-vdW-DF2": [0.02, 0.16, 10.7, 11.0, 11.2], "r²SCAN+rVV10": [-0.03, 0.16, 10.6, 10.9, 11.1], "optB88-vdW": [-0.02, 0.15, 10.8, 11.1, 11.3], "RPBE": [0.08, 0.23, 9.9, 10.3, 10.6], "bonds_at_the_saddle": "Al–Cl 2.97 Å", "log10_prefactor": 12.4}, {"step": "AlCl3* → AlCl3(g)", "times": "4/3", "rev-vdW-DF2": [2.21, 2.21, -6.4, -2.5, 0.3], "r²SCAN+rVV10": [2.31, 2.31, -7.4, -3.3, -0.4], "optB88-vdW": [2.2, 2.2, -6.2, -2.3, 0.4], "RPBE": [1.38, 1.38, 2.5, 4.9, 6.5], "log10_prefactor": 17.0}, {"step": "Zr* → Zr(s)", "reaction_energy_eV": {"rev-vdW-DF2": -0.55, "r²SCAN+rVV10": -0.43, "optB88-vdW": -0.56, "RPBE": -0.34}}, {"step": "1/3 Zr(s) + Al* → 1/3 ZrAl3(s)", "times": "3", "reaction_energy_eV": {"rev-vdW-DF2": -0.68, "r²SCAN+rVV10": -0.76, "optB88-vdW": -0.66, "RPBE": -0.64}}]}, {"dose": "Al(N(CH3)2)3", "sum": "13/3 Al(N(CH3)2)3(g) → 13/3 Al* + 13 CH3NCH2(g) + 13/2 H2(g)", "steps": [{"step": "Al(N(CH3)2)3(g) → Al(N(CH3)2)3*", "times": "13/3", "rev-vdW-DF2": [-2.89, 0.0, 1.7, 3.3, 4.4], "r²SCAN+rVV10": [-3.07, 0.0, 0.6, 2.4, 3.6], "optB88-vdW": [-2.92, 0.0, 1.0, 2.7, 3.9], "RPBE": [-1.16, 0.0, 4.8, 4.8, 4.7]}, {"step": "Al(N(CH3)2)3* → Al(N(CH3)2)2* + N(CH3)2*", "times": "13/3", "rev-vdW-DF2": [-0.73, 0.57, 6.3, 7.3, 8.1], "r²SCAN+rVV10": [-0.74, 0.62, 5.8, 6.9, 7.7], "optB88-vdW": [-0.65, 0.61, 5.8, 7.0, 7.8], "RPBE": [-0.89, 0.6, 6.0, 7.1, 7.9], "bonds_at_the_saddle": "Al–N 2.85 Å", "log10_prefactor": 12.4}, {"step": "Al(N(CH3)2)2* → Al(N(CH3)2)* + N(CH3)2*", "times": "13/3", "rev-vdW-DF2": [0.03, 0.88, 4.6, 6.2, 7.3], "r²SCAN+rVV10": [-0.01, 0.99, 3.3, 5.1, 6.4], "optB88-vdW": [0.06, 0.87, 4.7, 6.3, 7.4], "RPBE": [0.03, 0.84, 5.0, 6.5, 7.6], "bonds_at_the_saddle": "Al–N 3.17 Å", "log10_prefactor": 13.9}, {"step": "Al(N(CH3)2)* → Al* + N(CH3)2*", "times": "13/3", "rev-vdW-DF2": [-0.59, 0.61, 7.8, 8.9, 9.6], "r²SCAN+rVV10": [-0.6, 0.76, 6.2, 7.6, 8.6], "optB88-vdW": [-0.57, 0.59, 8.0, 9.1, 9.8], "RPBE": [-0.58, 0.48, 9.1, 10.0, 10.6], "bonds_at_the_saddle": "Al–N 3.12 Å", "log10_prefactor": 14.2}, {"step": "N(CH3)2* → CH3NCH2* + H*", "times": "13", "rev-vdW-DF2": [0.98, 1.55, -1.7, 1.0, 2.8], "r²SCAN+rVV10": [1.07, 1.67, -3.0, -0.1, 1.9], "optB88-vdW": [0.95, 1.49, -1.1, 1.4, 3.3], "RPBE": [1.18, 1.46, -0.7, 1.8, 3.5], "bonds_at_the_saddle": "C–H 2.05 Å", "log10_prefactor": 14.6}, {"step": "CH3NCH2* → CH3NCH2(g)", "times": "13", "rev-vdW-DF2": [1.59, 1.59, 1.7, 4.6, 6.5], "r²SCAN+rVV10": [1.68, 1.68, 0.8, 3.8, 5.9], "optB88-vdW": [1.64, 1.64, 1.2, 4.1, 6.2], "RPBE": [0.67, 0.67, 11.6, 12.7, 13.1], "log10_prefactor": 18.6}, {"step": "2 H* → H2*", "times": "13/2", "note": "Its top is the highest of several saddles.", "rev-vdW-DF2": [0.5, 1.0, 2.9, 4.7, 6.0], "r²SCAN+rVV10": [0.6, 1.1, 1.8, 3.8, 5.2], "optB88-vdW": [0.48, 1.07, 2.1, 4.1, 5.5], "RPBE": [0.38, 1.03, 2.6, 4.5, 5.8], "bonds_at_the_saddle": "H–H 1.08 Å", "log10_prefactor": 13.5}, {"step": "H2* → H2(g)", "times": "13/2", "rev-vdW-DF2": [0.06, 0.06, 11.4, 11.4, 11.3], "r²SCAN+rVV10": [0.05, 0.05, 11.5, 11.4, 11.4], "optB88-vdW": [0.07, 0.07, 11.3, 11.3, 11.2], "RPBE": [-0.01, 0.0, 12.1, 11.9, 11.8], "log10_prefactor": 11.9}]}]}, "competing_reactions": {"fastest_steps_of_each_reactant_and_ligand": {"ZrCl4*": [{"step": "Al(N(CH3)2)2* + ZrCl4* → Al(N(CH3)2)2Cl* + ZrCl3*", "rev-vdW-DF2": [0.39, 0.71, 4.1, 5.5, 6.4], "r²SCAN+rVV10": [0.41, 0.73, 4.0, 5.3, 6.3], "optB88-vdW": [0.34, 0.67, 4.6, 5.8, 6.7], "RPBE": [0.44, 0.98, 1.3, 3.1, 4.4], "bonds_at_the_saddle": "Zr–Cl 3.23 Å, Al–Cl 2.35 Å", "log10_prefactor": 11.7}, {"step": "ZrCl4* → ZrCl3* + Cl*", "values": "as above"}, {"step": "ZrCl4* + Al* → ZrCl3* + AlCl*", "note": "Its top is the highest of several saddles.", "rev-vdW-DF2": [0.82, 1.06, 1.4, 3.3, 4.7], "r²SCAN+rVV10": [0.84, 1.14, 0.4, 2.6, 4.1], "optB88-vdW": [0.82, 1.05, 1.5, 3.4, 4.8], "RPBE": [0.59, 0.99, 2.1, 3.9, 5.2], "bonds_at_the_saddle": "Zr–Cl 3.28 Å, Cl–Al 2.17 Å", "log10_prefactor": 12.6}, {"step": "ZrCl4* → ZrCl4(g)", "rev-vdW-DF2": [2.44, 2.44, -7.7, -3.3, -0.3], "r²SCAN+rVV10": [2.6, 2.6, -9.4, -4.8, -1.6], "optB88-vdW": [2.44, 2.44, -7.7, -3.3, -0.3], "RPBE": [1.11, 1.11, 6.5, 8.4, 9.7], "log10_prefactor": 18.1}], "Al(N(CH3)2)3*": [{"step": "Al(N(CH3)2)3* → Al(N(CH3)2)2* + N(CH3)2*", "values": "as above"}, {"step": "Al(N(CH3)2)3* + ZrCl4* → Al(N(CH3)2)3Cl* + ZrCl3*", "rev-vdW-DF2": [0.87, 1.46, -1.8, 0.9, 2.9], "r²SCAN+rVV10": [0.94, 1.54, -2.7, 0.2, 2.3], "optB88-vdW": [0.81, 1.35, -0.6, 1.9, 3.7], "RPBE": [0.96, 1.4, -1.2, 1.5, 3.3], "bonds_at_the_saddle": "Zr–Cl 3.06 Å, Al–Cl 2.53 Å", "log10_prefactor": 13.8}, {"step": "Al(N(CH3)2)3* → Al(N(CH3)2)3(g)", "rev-vdW-DF2": [2.89, 2.89, -10.4, -5.2, -1.5], "r²SCAN+rVV10": [3.07, 3.07, -12.2, -6.7, -2.8], "optB88-vdW": [2.92, 2.92, -10.7, -5.4, -1.7], "RPBE": [1.16, 1.16, 8.1, 10.1, 11.5], "log10_prefactor": 20.3}], "H2*": [{"step": "H2* → H2(g)", "values": "as above"}, {"step": "H2* → 2 H*", "note": "Its top is the highest of several saddles.", "rev-vdW-DF2": [-0.5, 0.49, 5.4, 6.1, 6.6], "r²SCAN+rVV10": [-0.6, 0.51, 5.2, 6.0, 6.5], "optB88-vdW": [-0.48, 0.59, 4.4, 5.3, 5.9], "RPBE": [-0.38, 0.65, 3.7, 4.7, 5.4], "bonds_at_the_saddle": "H–H 1.08 Å", "log10_prefactor": 10.4}, {"step": "H2* + Cl* → HCl* + H*", "note": "Its top is the highest of several saddles.", "rev-vdW-DF2": [1.34, 1.49, -5.1, -2.6, -0.8], "r²SCAN+rVV10": [1.38, 1.57, -6.0, -3.3, -1.4], "optB88-vdW": [1.39, 1.57, -6.0, -3.3, -1.4], "RPBE": [1.29, 1.59, -6.3, -3.5, -1.6], "bonds_at_the_saddle": "H–H 1.24 Å, H–Cl 1.44 Å", "log10_prefactor": 10.5}], "N(CH3)2*": [{"step": "N(CH3)2* → CH3NCH2* + H*", "values": "as above"}, {"step": "N(CH3)2* → CH3N* + CH3*", "rev-vdW-DF2": [-0.1, 2.13, -7.3, -3.5, -0.8], "r²SCAN+rVV10": [-0.07, 2.31, -9.1, -5.0, -2.1], "optB88-vdW": [-0.21, 2.08, -6.7, -3.0, -0.4], "RPBE": [-0.07, 2.15, -7.4, -3.6, -0.9], "bonds_at_the_saddle": "N–C 2.25 Å", "log10_prefactor": 15.3}]}, "the_precursor_alone": {"about": "One dose and purge of the precursor on the clean face at 400 °C, in rev-vdW-DF2's simulation.", "gases_given_off_less_taken_up_per_nm2": {"AlCl3(g)": 1.3, "ZrCl4(g)": -1.3, "AlCl(g)": 0.34}, "left_on_each_nm2": {"Cl*": 0.81}, "one_of_its_routes": "17/9 ZrAl3(s) + ZrCl4(g) → 13/9 Zr2Al3(s) + 4/3 AlCl3(g)", "steps": [{"step": "ZrCl4(g) → ZrCl4*", "values": "as above"}, {"step": "ZrCl4* → ZrCl3* + Cl*", "values": "as above"}, {"step": "ZrCl3* → ZrCl2* + Cl*", "values": "as above"}, {"step": "ZrCl2* → ZrCl* + Cl*", "values": "as above"}, {"step": "ZrCl* → Zr* + Cl*", "values": "as above"}, {"step": "Zr* → Zr(s)", "values": "as above"}, {"step": "2/3 ZrAl3(s) → 1/3 Zr2Al3(s) + Al*", "times": "17/6", "reaction_energy_eV": {"rev-vdW-DF2": 0.47, "r²SCAN+rVV10": 0.51, "optB88-vdW": 0.44, "RPBE": 0.42}}, {"step": "2/3 Zr(s) + Al* → 1/3 Zr2Al3(s)", "times": "3/2", "reaction_energy_eV": {"rev-vdW-DF2": -0.89, "r²SCAN+rVV10": -1.02, "optB88-vdW": -0.87, "RPBE": -0.86}}, {"step": "Al* + Cl* → AlCl*", "times": "4/3", "values": "as above"}, {"step": "AlCl* + Cl* → AlCl2*", "times": "4/3", "values": "as above"}, {"step": "AlCl2* + Cl* → AlCl3*", "times": "4/3", "values": "as above"}, {"step": "AlCl3* → AlCl3(g)", "times": "4/3", "values": "as above"}]}, "by_thermodynamics": {"about": "Each reactant's most favourable overall reaction by itself or with the film, whatever its rate, among the calculated solids and this network's gases, by rev-vdW-DF2's free energy at 300 °C.", "ZrCl4": "none", "Al(N(CH3)2)3": {"reaction": "60/13 ZrAl3(s) + [Al(N(CH3)2)3]2(g) → 32/13 Al4C3(s) + 6 AlN(s) + 60/13 ZrC(s) + 18 H2(g)", "electronic energy, and free energy at 200, 300 and 400 °C with each gas at 1 bar, in eV": {"rev-vdW-DF2": [-12.5, -25.34, -27.14, -29.0], "r²SCAN+rVV10": [-13.19, -26.04, -27.84, -29.7], "optB88-vdW": [-15.01, -27.85, -29.66, -31.51], "RPBE": [-6.61, -19.45, -21.25, -23.11]}, "agreement": "The functionals agree on the sign at 300 °C, where they differ by up to 8.41 eV, or 32% of its mean size."}, "H2": "none"}, "decomposition_in_the_gas": {"method": "Single points in Gaussian bases in our DFT code, on PBE0-D3(BJ) structures, for the single steps that a search with the learned potential OrbMol-v2 found likeliest. Saddles have transition-state theory's rates, and bonds that break without one a ceiling, from rejoining at every collision. The rates are for 10 Pa of the vapour in 100 Pa of N2, and are forward ones alone, so less is lost where the products rejoin. Surfaces, chains and routes of several steps aren't counted, and can be far faster. Against 5 measured rates of silanes' and aluminium alkyls' eliminations at high pressure, the rates were off by a mean factor of 18.1 in ωB97M-V, 19.8 in PBE0-D3(BJ) and 86.0 in r²SCAN-D4. As free-energy barriers, in ωB97M-V, 8 differences between them of over 0.2 eV (0.68 on average) were 29% off, and 100% had the right sign. So ωB97M-V missed our pass mark (tenfold, with differences under 50% off and 85% right in sign). No transition metal's rate was checked, nor the slowing at low pressure. These rates aren't in the simulation.", "ZrCl4": {"fastest_at_400_°C": "ZrCl4 → ZrCl3 + Cl", "log10 of a ceiling on the calculated channels' forward rate per second at 200, 300 and 400 °C": {"ωB97M-V": [-35.0, -26.0, -19.9], "PBE0-D3(BJ)": [-35.0, -26.1, -19.9], "r²SCAN-D4": [-35.9, -26.8, -20.5], "ωB97M(2)": [-35.0, -26.0, -19.9], "CCSD(T)": [-34.6, -25.7, -19.7]}}, "Al(N(CH3)2)3": {"fastest_at_400_°C": "Al(N(CH3)2)3 → AlH(N(CH3)2)2 + CH3NCH2", "doubts": ["These are the rates of the route through single Al(N(CH3)2)3 alone, and neither the vapour's rate nor a ceiling on it: at 300 °C it's mostly oligomers, which may decompose far faster by themselves.", "Some of these results are doubtful; see the notes after them."], "log10 of the calculated channels' forward rate per second at 200, 300 and 400 °C": {"ωB97M-V": [-10.5, -5.0, -1.2], "PBE0-D3(BJ)": [-9.6, -4.3, -0.5], "r²SCAN-D4": [-8.3, -3.2, 0.4], "ωB97M(2)": [-10.5, -5.0, -1.2], "CCSD(T)": [-10.8, -5.3, -1.4]}, "notes_on_the_results": {"doubts": ["The splitting of Al2(N(CH3)2)6 isn't counted as decomposition. In ωB97M-V, under 0.1% of the formula units in 10 Pa are single Al(N(CH3)2)3 at 100 °C, and 16.8% at 400 °C. The total lacks their reactions with each other, and the oligomers' own channels."]}}, "H2": {"fastest_at_400_°C": "H2 → 2 H", "log10 of a ceiling on the calculated channels' forward rate per second at 200, 300 and 400 °C": {"ωB97M-V": [-39.8, -31.6, -25.8], "PBE0-D3(BJ)": [-38.0, -30.1, -24.5], "r²SCAN-D4": [-39.4, -31.3, -25.6], "ωB97M(2)": [-39.8, -31.6, -25.8], "CCSD(T)": [-40.2, -31.9, -26.1]}}}}, "simulated_growth": {"about": "Simulated every 25 °C. Growth is the metal's atoms a nm² in the last cycle, and counts from 0.15. It's unlimited, as in chemical vapour deposition, if it's over 30 or if a dose of the precursor by itself still deposits over a quarter as much after 200 to 1,900 s of it, on the shared steps, which lack any traps or routes that this cycle's add. That deposit may then still be changing, by tenfold or more. What one reactant deposits otherwise is named at about that share, and etching is a net loss of the metal. Such rates assume an endless supply of gas. Self-limited growth needn't be saturated, since the cycle may clear the residues that stop a reactant by itself. A window is where growth is self-limited, the metal's share of the deposit is within 9 at.% of the film's, the precursor doesn't go on depositing with its residues, and no foreign solid is named. One is named only if it's favoured at the end of every dose (in unlimited growth, of the precursor's), among the elements and the incomplete set of compounds, nearly all binary, that were calculated. The face also has to hold over one atom a nm² of each of its foreign elements, even if only in whole ligands, so a solid may be favoured within a window too. Of several, the one that gains most for each of its atoms is named, though another may be more stable. Wherever growth passed those tests as self-limited, up to five cycles were also run with the precursor's dose 100 times as long, and likewise with that of any co-reactant with Al or Zn. The precursor's part of a deposit is its metal, and that co-reactant's is all the rest. Unless that part was then under 4.5 atoms a nm², or under 7.5 times the usual growth, whole runs followed with the dose 10 and 100 times as long, and one that swings gives its mean. A rise from one length to the next is steep if each usual dose's length adds over 0.15 atoms a nm², and over a quarter of the usual growth. Growth doesn't count as self-limited where that part passes 45 atoms a nm² (80 for the precursor on a metal, with a co-reactant of Si or B, or with one of Al or Zn where the precursor alone deposits under 0.15) with or after a steep rise, even if it then levels off. Where the hundredfold dose gave under 45, but over 13.5 and over 22.5 times the usual growth, a dose 1,000 times as long was run too, which counts only if its own rise is steep. All those runs start from the clean face, which a longer dose can poison sooner, so a rise can be missed. The amounts are given up to 400 °C, and not for the further runs. All four functionals put every checked deposition from a halide, a carbonyl or RuO4 too far uphill, by about half of its enthalpy's mean size, so a lack of growth, or etching, may be false even where they agree.", "doubt": "In rev-vdW-DF2 the equations couldn't be integrated at some temperatures up to 400 °C, which count as giving no growth. In rev-vdW-DF2 at 325 to 350 °C a dose converts or removes nearly all of the main solid in the one layer within reach, so with a deeper reach it might go on. Near or below the simulated amounts of N*, DFT's layers rebuild the face or react, so their saturation is unsure, and a real face may go on reacting.", "rev-vdW-DF2": {"outcomes": {"50 to 150 °C": "no growth of ZrAl3, with solid ZrN favoured", "175 to 200 °C": "no growth of ZrAl3, with solid ZrC favoured", "225 °C": "no growth of ZrAl3, with solid AlN favoured", "250 °C": "no growth of ZrAl3, with solid ZrN favoured", "275 °C": "self-limited growth, with solid AlN favoured", "300 °C": "growth, with solid AlN favoured; the deposit rises steeply with a longer dose of Al(N(CH3)2)3, to several layers", "325 °C": "growth, off the film's composition, with solid AlN favoured; a dose converts or removes nearly all of the main solid within reach, so the amounts may depend on that assumed depth; the deposit rises steeply with a longer dose of Al(N(CH3)2)3, to several layers", "350 °C": "the cycles deposit an excess of the co-reactant's metal, off the film's composition, with solid AlN favoured; a dose converts or removes nearly all of the main solid within reach, so the amounts may depend on that assumed depth; the co-reactant by itself, from the clean face, goes on depositing its own metal", "375 to 525 °C": "the equations couldn't be integrated", "550 to 575 °C": "the cycles deposit an excess of the co-reactant's metal, off the film's composition, with solid AlN favoured; a dose converts or removes nearly all of the main solid within reach, so the amounts may depend on that assumed depth; the co-reactant by itself, from the clean face, goes on depositing its own metal", "600 to 650 °C": "the cycles deposit an excess of the co-reactant's metal, off the film's composition; a dose converts or removes nearly all of the main solid within reach, so the amounts may depend on that assumed depth; the co-reactant by itself, from the clean face, goes on depositing its own metal"}, "°C": [100, 150, 200, 250, 300, 350], "Zr in a cycle": [0, 0.02, 0.094, 0.0064, 1.2, 5.2], "Al in a cycle": [-0.0084, 0, 0.23, 0, 3.9, 110], "Zr from the precursor alone": [0, 0, 0, 0, 0, 0], "atoms from Al(N(CH3)2)3 alone, in one dose after a long exposure of the clean face": [0, 0, 0, -0.17, 0.011, 13], "atoms a nm² in a cycle with longer doses of Al(N(CH3)2)3": {"300 °C": {"times as long": [1, 10, 100], "Zr": [1.2, 1.6, 1.6], "Al": [3.9, 85, 180]}, "325 °C, where a longer dose's amounts are still changing": {"times as long": [1, 10, 100], "Zr": [3.5, 4.3, 3.9], "Al": [25, 150, 510]}}, "still_changing_in_the_last_cycle": "125 and 225 to 250 °C", "earlier_cycles_that_did_grow_where_the_last_doesn't,_if_ten_or_more": {"225 °C": 13, "250 °C": 16}, "at_250_°C_where_the_cycles_give_no_growth": {"left_on_each_nm2": {"N*": 10, "C2H2*": 3.0, "CH2*": 1.1, "ZrCl4*": 0.36}, "most_limiting_step": "HCN* → HCN(g), in the dose and purge of ZrCl4. Its barrier on the bare face is 1.88 eV. Made ten times faster both ways, it raises the growth a few cycles later from 0.0064 to 0.045, the most of 2 tried that pile up no residue. Over the last 20 of 200 more cycles the mean growth is 0.041 with that haste, and 0.0051 without."}}, "r²SCAN+rVV10": {"outcomes": {"50 °C": "no growth of ZrAl3", "75 to 125 °C": "no growth of ZrAl3, with solid AlN favoured", "150 to 175 °C": "no growth of ZrAl3, with solid ZrN favoured", "200 to 250 °C": "no growth of ZrAl3, with solid ZrC favoured", "275 °C": "no growth of ZrAl3, with solid AlN favoured; the co-reactant by itself, from the clean face, goes on depositing its own metal", "300 to 325 °C": "no growth of ZrAl3, with solid ZrN favoured", "375 °C": "the cycles deposit an excess of the co-reactant's metal, off the film's composition, with solid AlN favoured; a dose converts or removes nearly all of the main solid within reach, so the amounts may depend on that assumed depth", "400 to 425 °C": "the cycles deposit an excess of the co-reactant's metal, off the film's composition, with solid AlN favoured; a dose converts or removes nearly all of the main solid within reach, so the amounts may depend on that assumed depth; the co-reactant by itself, from the clean face, goes on depositing its own metal", "450 to 600 °C": "the equations couldn't be integrated", "625 to 650 °C": "the cycles deposit an excess of the co-reactant's metal, off the film's composition, with solid AlN favoured; a dose converts or removes nearly all of the main solid within reach, so the amounts may depend on that assumed depth; the co-reactant by itself, from the clean face, goes on depositing its own metal"}, "°C": [100, 150, 200, 250, 300, 350, 400], "Zr in a cycle": [0, 0.011, 0.03, 0.14, 0, 2.1, 6.3], "Al in a cycle": [0, -0.0093, 0, 0.3, 0, 12, 280], "Zr from the precursor alone": [0, 0, 0, 0, 0, 0, 0], "atoms from Al(N(CH3)2)3 alone, in one dose after a long exposure of the clean face": [0, 0, 0, 0.12, 0, 0, 91], "still_changing_in_the_last_cycle": "150 and 275 to 300 °C", "where_the_film_loses_almost_only_Al,_which_can't_last": "125 °C", "earlier_cycles_that_did_grow_where_the_last_doesn't,_if_ten_or_more": {"250 °C": 74, "275 °C": 49, "300 °C": 40, "325 °C": 34}, "at_325_°C_where_the_cycles_give_no_growth": {"left_on_each_nm2": {"N*": 10, "C2H2*": 1.3, "ZrCl4*": 0.52, "ZrCl2*": 0.35}, "most_limiting_step": "HCN* → HCN(g), in the dose and purge of Al(N(CH3)2)3. Its barrier on the bare face is 1.89 eV. Made ten times faster both ways, it raises the growth a few cycles later from 0.0019 to 0.77, the most of 2 tried that pile up no residue. Over the last 20 of 200 more cycles the mean growth is 0.6 with that haste, and 0.0021 without."}}, "optB88-vdW": {"outcomes": {"50 to 175 °C": "no growth of ZrAl3, with solid ZrN favoured", "200 to 225 °C": "no growth of ZrAl3, with solid AlN favoured", "250 to 325 °C": "no growth of ZrAl3, with solid ZrN favoured", "350 °C": "self-limited growth, with solid AlN favoured", "375 °C": "growth, with solid AlN favoured; a dose converts or removes nearly all of the main solid within reach, so the amounts may depend on that assumed depth; the deposit rises steeply with a longer dose of Al(N(CH3)2)3, to several layers", "400 to 425 °C": "growth, with solid AlN favoured; a dose converts or removes nearly all of the main solid within reach, so the amounts may depend on that assumed depth; the co-reactant by itself, from the clean face, goes on depositing its own metal", "450 °C": "growth, off the film's composition, with solid AlN favoured; a dose converts or removes nearly all of the main solid within reach, so the amounts may depend on that assumed depth; the co-reactant by itself, from the clean face, goes on depositing its own metal", "475 to 625 °C": "the cycles deposit an excess of the co-reactant's metal, off the film's composition, with solid AlN favoured; a dose converts or removes nearly all of the main solid within reach, so the amounts may depend on that assumed depth; the co-reactant by itself, from the clean face, goes on depositing its own metal", "650 °C": "the cycles deposit an excess of the co-reactant's metal; a dose converts or removes nearly all of the main solid within reach, so the amounts may depend on that assumed depth; the co-reactant by itself, from the clean face, goes on depositing its own metal"}, "°C": [100, 150, 200, 250, 300, 350, 400], "Zr in a cycle": [0, 0.018, 0.076, 0, 0, 1.9, 3.7], "Al in a cycle": [0, 0.022, 0.23, 0, 0, 5.7, 12], "Zr from the precursor alone": [0, 0, 0, -0.0052, 0, 0, 0], "atoms from Al(N(CH3)2)3 alone, in one dose after a long exposure of the clean face": [0, 0, 0.011, -0.32, 0, 0, 2.3], "atoms a nm² in a cycle with longer doses of Al(N(CH3)2)3": {"375 °C": {"times as long": [1, 10, 100], "Zr": [2.7, 3.1, 5.3], "Al": [8.3, 9.4, 93]}}, "still_changing_in_the_last_cycle": "225 to 250 °C", "earlier_cycles_that_did_grow_where_the_last_doesn't,_if_ten_or_more": {"225 °C": 43, "250 °C": 18, "275 °C": 19, "300 °C": 15}, "at_325_°C_where_the_cycles_give_no_growth": {"left_on_each_nm2": {"N*": 10, "C*": 1.8, "Cl*": 0.36, "CH*": 0.13}, "most_limiting_step": "HCN* → HCN(g), in the dose and purge of H2. Its barrier on the bare face is 1.86 eV. Made ten times faster both ways, it raises the growth a few cycles later from 0.0032 to 3.5, the most of 3 tried that pile up no residue. Over the last 20 of 200 more cycles the mean growth is 3.6 with that haste, and 0.0031 without."}}, "RPBE": {"outcomes": {"50 °C": "no growth of ZrAl3", "75 to 100 °C": "no growth of ZrAl3, with solid ZrN favoured", "125 to 150 °C": "no growth of ZrAl3, with solid ZrC favoured", "175 °C": "no growth of ZrAl3, with solid AlN favoured", "200 to 300 °C": "growth; the co-reactant by itself, from the clean face, goes on depositing its own metal", "325 to 550 °C": "the cycles deposit an excess of the co-reactant's metal, off the film's composition; a dose converts or removes nearly all of the main solid within reach, so the amounts may depend on that assumed depth; the co-reactant by itself, from the clean face, goes on depositing its own metal", "575 to 650 °C": "the cycles deposit an excess of the co-reactant's metal; a dose converts or removes nearly all of the main solid within reach, so the amounts may depend on that assumed depth; the co-reactant by itself, from the clean face, goes on depositing its own metal"}, "°C": [100, 150, 200, 250, 300, 350, 400], "Zr in a cycle": [0, 0.017, 0.17, 0.17, 0.64, 6.0, 5.4], "Al in a cycle": [0, 0.025, 0.5, 0.52, 1.9, 800, 960], "Zr from the precursor alone": [0, 0, 0, 0, 0, -0.0077, "etches all within reach"], "atoms from Al(N(CH3)2)3 alone, in one dose after a long exposure of the clean face": [0, 0, 0.27, 0.76, 140, 640, 930], "still_changing_in_the_last_cycle": "150 and 300 to 325 °C", "where_the_film_loses_almost_only_Al,_which_can't_last": "125 °C", "at_175_°C_where_the_cycles_give_no_growth": {"left_on_each_nm2": {"Al*": 1.9, "N(CH3)2*": 1.5, "ZrCl*": 0.65, "H*": 0.062}, "most_limiting_step": "None was confirmed. Making Al(N(CH3)2)Cl2* → Al(N(CH3)2)Cl2(g) ten times faster both ways raises the growth a few cycles later from 0.054 to 0.083, the most of 14 tried that pile up no residue, but that gain fades. Over the last 20 of 200 more cycles the mean growth is 0.066 with that haste, and 0.054 without. No other step was followed so long."}}, "rev-vdW-DF2, if every adsorbate crowds every other": {"50 °C": "no growth of ZrAl3, with solid ZrN favoured", "75 °C": "no growth of ZrAl3", "100 °C": "no growth of ZrAl3, with solid ZrC favoured", "125 to 475 °C": "no growth of ZrAl3, with solid ZrN favoured", "500 °C": "self-limited growth, off the film's composition, with solid ZrN favoured", "525 to 575 °C": "self-limited growth, with solid ZrN favoured; a dose converts or removes nearly all of the main solid within reach, so the amounts may depend on that assumed depth", "600 °C": "self-limited growth; a dose converts or removes nearly all of the main solid within reach, so the amounts may depend on that assumed depth", "625 to 650 °C": "the cycles deposit an excess of the co-reactant's metal, off the film's composition; a dose converts or removes nearly all of the main solid within reach, so the amounts may depend on that assumed depth; the co-reactant by itself, from the clean face, goes on depositing its own metal"}, "rev-vdW-DF2, if a metal atom can join or leave the film with one halogen, as at a kink": {"50 to 125 °C": "no growth of ZrAl3, with solid ZrN favoured", "150 to 175 °C": "no growth of ZrAl3, with solid ZrC favoured", "200 °C": "self-limited growth, off the film's composition, with solid ZrC favoured", "225 °C": "self-limited growth, with solid ZrC favoured", "250 °C": "no growth of ZrAl3, with solid ZrN favoured", "275 °C": "self-limited growth, with solid AlN favoured", "300 °C": "growth, with solid AlN favoured; a dose converts or removes nearly all of the main solid within reach, so the amounts may depend on that assumed depth; the deposit rises steeply with a longer dose of Al(N(CH3)2)3, to several layers", "325 °C": "growth, off the film's composition, with solid AlN favoured; a dose converts or removes nearly all of the main solid within reach, so the amounts may depend on that assumed depth; the deposit rises steeply with a longer dose of Al(N(CH3)2)3, to several layers", "350 °C": "the cycles deposit an excess of the co-reactant's metal, off the film's composition, with solid AlN favoured; a dose converts or removes nearly all of the main solid within reach, so the amounts may depend on that assumed depth; the co-reactant by itself, from the clean face, goes on depositing its own metal", "375 to 525 °C": "the equations couldn't be integrated", "550 to 575 °C": "the cycles deposit an excess of the co-reactant's metal, off the film's composition, with solid AlN favoured; a dose converts or removes nearly all of the main solid within reach, so the amounts may depend on that assumed depth; the co-reactant by itself, from the clean face, goes on depositing its own metal", "600 to 650 °C": "the cycles deposit an excess of the co-reactant's metal, off the film's composition; a dose converts or removes nearly all of the main solid within reach, so the amounts may depend on that assumed depth; the co-reactant by itself, from the clean face, goes on depositing its own metal"}}, "one_simulated_cycle": {"about": "Cycle 34 of rev-vdW-DF2's simulation at 300 °C, on each nm². Only the largest amounts are given.", "doses": [{"dose": "ZrCl4", "gases_given_off_less_taken_up": {"ZrCl4(g)": -1.5, "AlCl3(g)": 1.1, "AlCl(g)": 0.69, "H2(g)": 0.49, "HCN(g)": 0.12, "C2H2(g)": 0.077}, "left_after_its_purge": {"N*": 10, "Al*": 5.6, "C2H2*": 1.3, "C*": 1.0, "C2*": 0.88, "Cl*": 0.68}, "change_in_solids": {"ZrAl3(s)": 1.1, "Al(s)": -1.0}}, {"dose": "Al(N(CH3)2)3", "gases_given_off_less_taken_up": {"CH3NCH2(g)": 120, "Al(N(CH3)2)3(g)": -100, "AlH(N(CH3)2)2(g)": 100, "H2(g)": 10, "[Al(N(CH3)2)3]2(g)": -3.0, "HCN(g)": 0.71, "C2H2(g)": 0.43}, "left_after_its_purge": {"N*": 10, "Al*": 9.8, "C2H2*": 1.8, "C*": 0.82, "C2*": 0.52, "CN*": 0.41}, "change_in_solids": {"Al(s)": 1.4, "ZrAl3(s)": 0.043}}, {"dose": "H2", "gases_given_off_less_taken_up": {"HCN(g)": 0.36, "H2(g)": -0.24, "C2H4(g)": 0.084, "CH4(g)": 0.0057}, "left_after_its_purge": {"N*": 10, "Al*": 9.8, "C2H2*": 1.7, "C*": 0.83, "C2*": 0.52, "CH*": 0.3}, "change_in_solids": {}}]}, "simulated_window_up_to_400_°C": {"rev-vdW-DF2": "none", "r²SCAN+rVV10": "none", "optB88-vdW": "none", "RPBE": "none", "agreement": "No functional has one.", "rev-vdW-DF2, if every adsorbate crowds every other": "none", "rev-vdW-DF2, if a metal atom can join or leave the film with one halogen, as at a kink": "none", "self-limited growth, without the window's other conditions": {"rev-vdW-DF2": "275 °C", "r²SCAN+rVV10": "350 °C", "optB88-vdW": "350 °C", "RPBE": "none"}}}